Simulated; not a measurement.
{"formula": "Sc2Fe3Ga", "space_group": "R-3m", "property": "electric field gradients and quadrupole couplings", "method": {"name": "r²SCAN", "program": "dft", "known_error": "In our tests on 74 crystals, none a known magnet or with a U, 83 quadrupole couplings lay typically 10% from the measured ones, but small ones can be far off, and in four salts with nearly degenerate d orbitals Fe's Mössbauer splittings were mostly 1.6 to 3 times too large."}, "notes": ["The gradients are for atoms at rest. Vzz is the tensor's principal value of largest size. A coupling is the size of eQVzz/h, for the isotope's tabulated quadrupole moment Q (Stone, IAEA, INDC(NDS)-0833, 2021).", "The gradients are those of the magnetic state, whose order, uneven filling of the orbitals or slight distortion can give a site a gradient or an asymmetry that the structure's symmetry forbids. Where it makes a site's atoms differ, the largest is given. An NQR line leaves out the hyperfine field of that order, which would split it.", "The remaining notes are on the crystal's structure and ground state.", "r²SCAN puts the magnetic metals Cr, Fe and Co too low in energy beside many of their compounds, so one that has been made can seem unstable, most of all where that element is among its competing phases.", "r²SCAN can give a metal moments that are too large, or that the real one lacks, and can choose the wrong order."], "caution": "Some of these results are doubtful; see the notes after them.", "values": {"sites": {"Sc": {"Vzz_1e21_V_per_m2": -0.44, "asymmetry": 0.0, "isotope": "45Sc", "quadrupole_coupling_size_MHz": 2.35, "highest_NQR_line_MHz": 0.503}, "Fe": {"Vzz_1e21_V_per_m2": -6.07, "asymmetry": 0.29}, "Ga": {"Vzz_1e21_V_per_m2": -3.79, "asymmetry": 0.0, "Vzz_axis": "along c", "isotope": "69Ga", "quadrupole_coupling_size_MHz": 15.7, "highest_NQR_line_MHz": 7.84}}}, "structure": {"cell": {"a": 5.041, "c": 12.419}, "sites": [["Sc", "6c", 0, 0, 0.3773], ["Fe", "9d", 0.5, 0, 0.5], ["Ga", "3a", 0, 0, 0]], "relaxed_in": "r²SCAN", "starting_structure": "a calculated one from the Alexandria database"}, "ground_state": {"method": "r²SCAN", "program": "dft", "energy_above_hull_meV_per_atom": 22, "magnetic_order": "antiferromagnetic"}, "notes_on_the_results": {"notes": ["By Löwdin's projections, Ga's p orbital along the axis of Vzz holds 1.03 electrons, and the two across it 1.01 each on average. These counts move charge from anions to cations, so they compare only between sites with like neighbours, and to about 0.03 electron. In our tests an imbalance of under 0.2 electron followed the gradient poorly.", "At Sc and Fe, a coarser mesh of k-points may change the gradient by up to a quarter, or by 0.04 × 10²¹ V/m² where it is small.", "The remaining notes are on the crystal's structure and ground state.", "Another structure of this formula, one built by analogy with a form of Sc₂Fe₃Al, in space group P6_3/mmc, lies 7 meV per atom below the crystal."]}, "run_times": {"this_property": ["r²SCAN single point with electric field gradients, 2 runs (12 atoms, spin-polarised): 19 s (500 k-points) and 29 s (1,323 k-points) on 16 vCPUs (AMD EPYC).", "r²SCAN single point (12 atoms, 512 k-points, spin-polarised): 20 s on 16 vCPUs (AMD EPYC).", "Together these used 18 vCPU-minutes."]}}